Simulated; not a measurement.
{"formula": "HgPu2F7", "space_group": "P-1", "property": "orbital make-up of the electronic states", "method": {"name": "r²SCAN+U (U = 1 eV on Pu), with Löwdin's projections of the states", "program": "dft", "known_error": "We haven't tested it with a U on an f shell, and without a U another choice of orbitals often changes a share by 10 to 60% of itself, and typically moves a centre by 0.1 eV, or by 0.3 for an early metal's d and 0.7 for a metal's p."}, "notes": ["The DFT code projects the states on free atoms' orbitals, made orthogonal by Löwdin's method, and our own script averages over energy, so counts and shares are approximate.", "A shell's centre is the mean energy of the middle 80% of its filled states, over all its element's atoms, and its marks are the means around their 10% and 90% points. Its count includes its share of the bonds, so a formally empty shell has one too.", "What a shell has below the lowest energy that is counted, as in the 2s bands of N, O and F, is left out, so its count can be short.", "Energies are from the Fermi level, and states are counted down to −12 eV, or −17 for Hg 5d. A shell may have gaps between its marks, so its centre is a mean and needn't be a level. Weight in a distant band can pull a mark far out, and the centre too.", "The U lowers the filled states of the shell that it acts on and raises the empty ones, so these figures depend on its size.", "In reality the 5f states of Pu are much changed by spin–orbit coupling and by correlation, which are left out, so their figures are only a rough guide.", "Densities of states are of both spins, and are converged to about 5%, except beside narrow peaks and in dips. Those at the Fermi level are averaged over about 0.1 eV, so beside a steep edge they take in its tail.", "The rest of the states lies in shells that aren't named, such as most elements' outer s, or in no orbital, as between the atoms. Most metals' empty p shells aren't projected on, so their neighbours' counts and shares take in part of that weight.", "The d shell of Pu is wide enough to take in part of the neighbours' states, so its weight in the filled states and at the Fermi level can be too high.", "These states are calculated without spin–orbit coupling, which would split Hg 5d.", "The remaining notes are on the crystal's structure and ground state.", "r²SCAN+U can choose the wrong magnetic order, or give one to a crystal that really has none."], "caution": "The crystal's structure or ground state is in some doubt; see the notes after the results.", "values": {"filled_shells": {"Hg 5d": {"electrons_per_atom": 10.0, "centre_eV": -4.23, "lower_mark_eV": -4.6, "upper_mark_eV": -4.0}, "Pu 6d": {"electrons_per_atom": 1.0, "centre_eV": -5.85, "lower_mark_eV": -6.6, "upper_mark_eV": -3.9}, "Pu 5f": {"electrons_per_atom": 4.8, "centre_eV": -2.14, "lower_mark_eV": -4.9, "upper_mark_eV": -0.8}, "F 2p": {"electrons_per_atom": 5.5, "centre_eV": -5.14, "lower_mark_eV": -6.3, "upper_mark_eV": -4.1}}, "states_at_the_fermi_level_per_eV_per_atom": 0.76, "mean_states_per_eV_per_atom_in_ranges_from_the_fermi_level": {"−1.5 to 0 eV": 0.2, "−0.3 to 0 eV": 0.34, "0 to 0.3 eV": 0.33, "0 to 1.5 eV": 0.33}, "shares_at_the_fermi_level_percent": {"Pu 5f": 93, "F 2p": 4, "the rest": 3}, "states_at_the_fermi_level_per_eV_per_atom_of_its_element": {"Hg 5d": 0.001, "Pu 6d": 0.014, "Pu 5f": 3.51, "F 2p": 0.039}}, "structure": {"cell": {"a": 4.489, "b": 6.96, "c": 7.04, "alpha": 118.29, "beta": 92.09, "gamma": 91.15}, "sites": [["Hg", "1a", 0, 0, 0], ["Pu", "2i", 0.4824, 0.6273, 0.307], ["F", "1f", 0.5, 0, 0.5], ["F", "2i", 0.0156, 0.3465, 0.7225], ["F", "2i", 0.3186, 0.632, 0.6096], ["F", "2i", 0.4904, 0.3146, 0.9852]], "relaxed_in": "r²SCAN+U (U = 1 eV on Pu)", "starting_structure": "a calculated one from the Alexandria database"}, "ground_state": {"method": "r²SCAN+U", "program": "dft", "energy_above_hull_meV_per_atom": 145, "magnetic_order": "ferromagnetic", "kind_of_order_is_decided_in_this_method": false}, "notes_on_the_results": {"notes": ["Within 1.5 eV of the Fermi level the density of states, per eV and atom and averaged over about 0.1 eV, is highest (1.14) at +1.20 eV. It stays above half of that from +0.98 to +1.33 eV. Unaveraged, it is under 0.002, as in a gap or a very light band, from about +0.12 to +0.82 eV.", "The remaining notes are on the crystal's structure and ground state.", "The crystal's relaxation moved far from the starting structure.", "The crystal's relaxation began in space group Cmmm with 10 atoms in the primitive cell, and didn't keep that symmetry.", "The ground state's moments on plutonium are the spins alone, without the orbital moments that spin–orbit coupling brings. The real moments on plutonium, and their order, may be quite different, or they may vanish.", "The magnetic order is undecided, since the lowest states are too close to rank with confidence.", "The electrons with a U may settle in several states, and this is the lowest that a search found in this cell. An order of f orbitals can distort a crystal far more here than it really does.", "The crystal comes out as a metal with its U, which suits insulators: a U favours moments, and an order of charges or orbitals that would open a gap can be missed."]}, "run_times": {"this_property": ["r²SCAN+U single point with density of states (10 atoms, 288 k-points, 1,815-point k-mesh for the density of states, spin-polarised): 6.5 min on 16 vCPUs (Intel Xeon)."]}}